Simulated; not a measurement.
{"formula": "Ru2ZrAl", "space_group": "P4/mmm", "property": "relaxed structure and formation energy", "method": {"name": "r²SCAN", "program": "dft", "known_error": "On alloys and other crystals with few anions or none in our tests, it missed measured formation enthalpies by 0.05 eV per atom and volumes by 1.5% on average. Its competing phases and elements may have used any of our builds. Put on one zero, their energies agreed within 0.13 meV per atom in nine of ten, but about one magnetic run in fifty ended in another state."}, "notes": ["A learned potential took the relaxation's first steps, and DFT finished it. No distortion of lower symmetry was looked for, except any that an order of spins or orbitals brings, so the crystal may be unstable against one.", "The hull is built from a list of measured and predicted phases of these elements, in the same method. Most of those were relaxed by a learned potential and then loosely by DFT, which in a few left the potential's cell as it was.", "In our tests the cohesive energies of 22 transition metals missed by 0.4 eV per atom on average, and a compound carries its elements' errors in proportion.", "The states at the Fermi level are averaged over about 0.1 eV.", "The formation energy is relative to hcp Ru, ω-Zr (lower in r²SCAN than its usual form) and fcc Al."], "structure": {"cell": {"a": 4.378, "c": 3.189}, "sites": [["Ru", "2e", 0, 0.5, 0.5], ["Zr", "1a", 0, 0, 0], ["Al", "1c", 0.5, 0.5, 0]], "relaxed_in": "r²SCAN", "before_relaxation": {"source": "a calculated one from the Open Quantum Materials Database", "space_group": "P4/mmm", "cell": {"a": 4.408, "c": 3.226}, "sites": [["Ru", "2e", 0, 0.5, 0.5], ["Zr", "1a", 0, 0, 0], ["Al", "1c", 0.5, 0.5, 0]]}}, "values": {"formation_energy_eV_per_atom": -0.738, "energy_above_hull_meV_per_atom": 2, "cohesive_energy_eV_per_atom": 6.21, "band_gap_eV": 0.0, "states_at_fermi_level_per_eV_per_atom": 0.51, "unenhanced_sommerfeld_coefficient_mJ_per_K2_per_mol_of_atoms": 1.2, "density_g_per_cm3": 8.7, "volume_Å3_per_atom": 15.28, "magnetic_order": "none", "dimensions_of_bonding": 3, "is_polar": false, "nearest_neighbours_Å": {"Ru–Al": 2.71, "Ru–Zr": 2.71}, "neighbours": {"Ru": "4 Zr at 2.71 Å, 4 Al at 2.71 Å and 6 Ru (4 at 3.10 and 2 at 3.19 Å)", "Zr": "8 Ru at 2.71 Å, 4 Al at 3.10 Å and 2 Zr at 3.19 Å", "Al": "8 Ru at 2.71 Å, 4 Zr at 3.10 Å and 2 Al at 3.19 Å"}, "lowest_mixture_of_other_formulas": [{"formula": "ZrRu4Al3", "space_group": "P4/mmm", "share_of_atoms": 0.5, "formation_energy_eV_per_atom": -0.73, "structure_is_from": "Alexandria"}, {"formula": "Zr3Ru4Al", "space_group": "R-3m", "share_of_atoms": 0.5, "formation_energy_eV_per_atom": -0.751, "structure_is_by_analogy": true}], "energy_above_that_mixture_meV_per_atom": 2}, "notes_on_the_results": {"notes": ["Another structure of this formula, one from the Materials Project in space group Fm-3m, lies 1 meV per atom above the crystal, which counts as a tie, and has nearly the same volume.", "No lower state came from starting with parallel spins."]}, "run_times": {"relaxation_and_ground_state": ["The learned potential PET-MAD, first guess at the structure, which DFT may not use (4 atoms): 9 s on 4 vCPUs (Intel Xeon).", "r²SCAN single point, 4 runs (4 atoms): from 4 s (144 k-points, spin-polarised) to 7 s (504 k-points, spin-polarised, light settings) on 4 vCPUs (AMD EPYC), summing to 22 s.", "r²SCAN relaxation (4 atoms, 588 k-points, 5 steps): 9 s on 4 vCPUs (AMD EPYC).", "r²SCAN relaxation (4 atoms, 3,388 k-points, 5 steps): 10 s on 16 vCPUs (AMD EPYC).", "r²SCAN single point with band energies (4 atoms, 700 k-points, bands at 328 k-points): 8 s on 4 vCPUs (AMD EPYC).", "Together these used 5.9 vCPU-minutes."]}}